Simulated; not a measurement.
{"formula": "NaCuPd2F8", "space_group": "C2/m", "property": "magnetic ordering temperature, exchange couplings and magnons", "method": {"name": "r²SCAN+U (U = 3 eV on Cu) fit to collinear orders' energies, with a classical Monte Carlo", "program": "The DFT code and UppASD 6.0.2", "known_error": "Our tests had too few crystals with such spins to give its error."}, "notes": ["These values belong to the calculated collinear order, which may well not be the real one, and another order would have others.", "The Curie–Weiss temperature is much rougher than an ordering temperature, and can have the wrong sign where couplings compete.", "With a U the couplings and magnons may still be too strong. Classical spins order too low, which can hide that in the temperature.", "The remaining notes are on the crystal's structure and ground state.", "r²SCAN+U can choose the wrong magnetic order, or give one to a crystal that really has none.", "Where Cu is beyond divalent, the gap and the moments can be false: r²SCAN with a U gave both to LaCuO₃, whose films are paramagnetic metals (Wang et al., arXiv:2504.07369, 2025)."], "caution": "Some of these results are doubtful; see the notes after them.", "values": {"neel_temperature_K": null}, "structure": {"cell": {"a": 6.785, "b": 6.54, "c": 7.034, "beta": 94.92}, "sites": [["Na", "2a", 0, 0, 0], ["Cu", "2c", 0, 0, 0.5], ["Pd", "4i", 0.4869, 0, 0.7431], ["F", "4i", 0.2823, 0, 0.5184], ["F", "4i", 0.3231, 0, 0.0335], ["F", "8j", 0.0057, 0.1999, 0.2669]], "relaxed_in": "r²SCAN+U (U = 3 eV on Cu)", "starting_structure": "a calculated one from the Alexandria database"}, "ground_state": {"method": "r²SCAN+U", "program": "dft", "energy_above_hull_meV_per_atom": 58, "magnetic_order": "antiferromagnetic"}, "notes_on_the_results": {"notes": ["Without a U, this fit gave KCuF₃ five times its measured temperature, so with spins on Cu none of the figures below is given as a value.", "The couplings are from the energies of collinear orders, with the relaxed crystal held. 27 runs were made, in cells of up to 24 atoms, of which 6 are left out, for moments that changed their sizes or directions. The k-meshes have 54 to 108 points.", "They are fitted to E = −Σ J e·e over pairs of unit vectors, so a positive J favours parallel spins. There are 7 couplings, out to 4.7 Å, which take in those of longer bonds. Of the couplings, 3 are too small to tell from none, and taken as none. The fit misses the energies by 1.5 meV per spin, where those energies span 51 meV per spin. So large a misfit could hide weak couplings that matter, so the results are rough. The spins are Cu 1.0 and Pd 0.5 μB, by the orders' net moments.", "The chief couplings in meV, each with the first atom's number of such neighbours and how their spins lie: Cu–Pd +1.6 (2 at 3.59 Å, parallel), −0.8 (4 at 3.69 Å, half opposed), −1.4 (2 at 4.01 Å, opposed); Pd–Pd +67.9 (1 at 3.60 Å, parallel).", "All of one atom's couplings add up to: Cu +6.02, Pd +70.9 meV. In such a sum each counts as positive where it favours this order. In the model, parallel spins lie 3.0 meV per spin above this order, with the structure held.", "Cooled in UppASD, the model ends in a spiral or canted state, 0.28 meV per spin below this order. That gain is 1.1% of the cooled state's energy. In that state the Cu–Pd pairs at 3.69 Å that are parallel in this order have a mean cosine of −0.45, and the Cu–Pd pairs at 3.69 Å that are opposed in this order have a mean cosine of −0.50. The gain is under twice what the fit misses its own energies by, so it doesn't show which state is really lower.", "In a classical Monte Carlo (UppASD) the cooled state orders at 15 K, against 264 K in mean field. That state isn't the collinear order that was calculated. Many other orders have almost the same energy, and the order in which the simulated sample began may only be frozen in, so the Monte Carlo's figure is an upper bound. The Curie–Weiss temperature is +80 K for these classical spins.", "With the same couplings, quantum spins that all had one S would have mean-field and Curie–Weiss temperatures (S + 1)/S times as large as these classical ones. But the model's moments differ in size, and if the real spins do too, no such factor holds.", "The remaining notes are on the crystal's structure and ground state.", "The crystal has moments on Pd, which has no U, and in our tests on such compounds the gap in r²SCAN+U was typically a third of HSE06's."]}, "run_times": {"this_property": ["r²SCAN+U single point, 24 runs (24 atoms, spin-polarised): from 9 s (64 k-points) to 71 s (54 k-points) on 16 vCPUs, summing to 9.4 min.", "r²SCAN+U single point, 3 runs (12 atoms, 108 k-points, spin-polarised): 23 to 53 s each on 4 vCPUs (Intel Xeon), summing to 99 s.", "UppASD, classical Heisenberg Monte Carlo temperature scan with the model's ground state (6 spins and 18 couplings per cell, supercells of some thousands of spins): 29 s on 16 vCPUs (Intel Xeon).", "Together these used 2.7 vCPU-hours."]}}